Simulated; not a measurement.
{"reaction": "[Sn(OH)₄(H₂O)₂] + C₂H₄O₂ ⇌ [Sn(C₂H₃O₂)(OH)₃(H₂O)₂] + H₂O", "what": "Exchange of hydroxide, oxide or water for C₂H₄O₂, to give Sn(IV) with 1 × acetate, at a net charge of 0", "ligand": {"name": "acetate", "as_a_neutral_molecule": "C₂H₄O₂", "SMILES_without_its_movable_protons,_and_with_its_donors_numbered": "[O-:1]C(C)=[O:2]"}, "about": "An equilibrium in water at 25 °C and infinite dilution, of the sort that decides what wet etches, cleans and polishes dissolve and keep in solution. A complex here has one central atom, and is given in its lowest form found, with whatever number of bound waters that has. Ions and ligands are crossed to fill series, so many of these species would really precipitate, polymerise or react further, or form too slowly to be seen, and none of that is considered.", "series": ["Exchange of hydroxide, oxide or water for C₂H₄O₂, to give M(IV) with 1 × acetate, at a net charge of 0", "Exchange of hydroxide, oxide or water for L, with a charge of 0, to give Sn(IV) with 1 × L, at a net charge of 0", "Exchange of hydroxide, oxide or water for C₂H₄O₂, to give Sn(IV) with n × acetate, at a net charge of 0", "Exchange of hydroxide, oxide or water for C₂H₄O₂, to give Sn(IV) with 1 × acetate, at a net charge of q"], "method": {"solvent": "There are two models of the water, both inside a continuum. The fuller one gives each solute 12 explicit outer waters, beyond any that are bound to its centre. The other has no outer waters. The continuum has no hydrogen bonds, and hydrates small or highly charged ions too weakly, so without outer waters a reaction that neutralises charge is often too favourable by many powers of ten.", "structures": "The learned potential OrbMol-v2, with a cheap continuum and corrections from DFT, searched the number of bound waters, the donors, the protons' places, the shape and the conformation. The lowest forms were then relaxed in B3LYP-D4 by PySCF, in C-PCM water with SMD's radii, with def2-SVP on H to F, def2-TZVP on heavier atoms (less the main groups' f functions), and diffuse functions on N, chalcogens and halogens. They were ranked by their free energy in ωB97M-V, the main method, less 8 kJ/mol for each bound water, which is our estimate of its gain from outer waters. The lowest was given outer waters, as were any close second and any likely form with one or two more bound waters, which may last only among outer ones. The lowest of those was then taken, by that method and the potential's vibrations, or by DFT's own where those were in doubt. It's used in every method. The model with no outer waters uses the form from which that cluster was begun, which needn't be its own lowest. Except under its clusters, a species is described below as it is with no outer waters.", "outer_waters": "The learned potential searched about 250 arrangements of the outer waters on that form, and B3LYP-D4 relaxed the whole of the likeliest cluster in which the solute keeps its protons and ligands. Its vibrations are from one-sided differences of DFT's forces, less the potential's estimate of their anharmonic error. A solute X has the chemical potential of X(H₂O)₁₂, less that of (H₂O)₁₂ at a twelfth of the liquid's concentration. One minimum so stands for the liquid's many arrangements. Bound waters may come off as it relaxes, which leaves more than 12 outer ones, and those further ones are subtracted at water's own chemical potential. The solute's conformation isn't searched again among the waters, so it may keep an inner hydrogen bond that they would really open. A free ligand, or an ion with only water's ligands, usually has the mean of two or three independent searches. Any CCSD(T) value with outer waters is ωB97M-V's, plus what CCSD(T) changes in the reaction without them, in which each proton is for this counted as H₃O⁺ less H₂O. There is none if a species has another form among the waters.", "free_energies": "All methods share the terms for nuclear motion: a rigid rotor with B3LYP-D4's unscaled harmonic vibrations, from differences of its forces, with Grimme's free-rotor entropy for modes under about 100 cm⁻¹. Small imaginary wavenumbers, which waters' nearly free turns often give, count as real. The terms include the spin's multiplicity and the symmetry number, which for a complex and its clusters is that of its donors on the nearest ideal polyhedron, halved if it's chiral and its ligand isn't. A linear complex has the whole molecule's, if that is larger. Other forms, conformers and orbital degeneracy aren't counted. Solutes are at 1 mol/L, and water is the pure liquid.", "energies": "Final energies are single points by PySCF, in the def2-TZVPD basis with density fitting, in SMD's continuum of water at 25 °C, with SMD18's radii for Br and I and at least 2 Å for each metal. Elements past Kr have def2's scalar-relativistic core potentials, and there is no other relativity, no spin–orbit coupling and no counterpoise correction. The second continuum is C-PCM, with 1.2 times the van der Waals radii (1.32 Å for H, and at least 2.4 Å for metals) and no surface tensions. The values in a vacuum are on the same structures. There most ions with two or more negative charges don't bind their last electrons, which only the basis holds in. CCSD(T) is a composite estimate of its basis limit in a vacuum, with ωB97M-V's solvation energy added: Hartree–Fock in quadruple zeta, MP2's correlation extrapolated from triple and quadruple zeta (both by PySCF), and Psi4's DLPNO-CCSD(T) less its local MP2 in triple zeta, with its normal cut-offs, but for a tight one on pairs and looser ones on triples. The bases are jun-cc-pV(n+d)Z for H, B to F and Al to Cl, cc-pwCVnZ for the d block, and aug-cc-pwCVnZ less its highest diffuse shell for the heavier p block, with core potentials from Cu on. The d block's outer cores and the heavier p block's d shells are correlated, and other cores are frozen. On 14 small reactions of ours, the local approximation was 0.014 eV (0.6% of their mean size) from canonical CCSD(T) on average, and at most 0.04 eV (3%), and bound every complex a little too weakly.", "water": "With outer waters, a water molecule's chemical potential is the step from (H₂O)₁₂ to (H₂O)₁₃, by the means of about 16 searches of each. Without them, it's that of one molecule in the continuum, at 55.34 mol/L.", "properties": "Charges, spins and Wiberg's bond orders are of ωB97M-V's orbitals in SMD, in intrinsic atomic orbitals that are built on the free atoms' Hartree–Fock orbitals. The frontier levels are that calculation's too, where the lowest empty one is often a diffuse state, and the dipole is about the centre of mass.", "tests": "Of 464 species that were searched again with twice the starts, 13 came out over 14 kJ/mol lower with outer waters, which is 2.5 powers of ten in a constant, and 13 as much higher. The largest fall was 25 kJ/mol. Of 925 searches of outer waters on ions that had several, 1 ended over 25 kJ/mol above their middle one, or the lower of two. Such a stray is left out, but wouldn't be noticed in a complex with a ligand, which nearly always has only one. In 189 reactions with no outer waters, ωB97M-V/def2-QZVPPD was 2.9 kJ/mol from the main method on average (4.2% of their free energies' mean size). In 189 reactions with no outer waters, ωB97M-V by Psi4 was 0.9 kJ/mol from the main method on average (1.3% of their free energies' mean size).", "runs": "The runs below include those on rival forms, whose warnings needn't apply to the forms that are used."}, "results": [{"model": "with 12 outer waters", "equation": "[Sn(OH)₄(H₂O)₂] + C₂H₄O₂ ⇌ [Sn(C₂H₃O₂)(OH)₃(H₂O)₂] + H₂O", "known_error": "We found too few measured constants of this sort to check it. As a rough guide, this is the check of our binding constants. Against 553 binding constants that were measured, or follow from measured constants, ωB97M-V's values with 12 outer waters were 2.5 powers of ten off on average (50% of their mean size), with a mean error of +1.8.", "scatter": "Independent searches of one solute's outer waters scatter by about 6 kJ/mol, which here is a standard deviation of about 1.3 in the value.", "log₁₀ K of exchange": {"ωB97M-V": 4.0, "PBE0-D3(BJ)": 3.5, "r²SCAN-D4": 3.2, "CCSD(T)": 3.9}, "agreement": "The 4 methods agree in sign, and span 0.8, or 20% of ωB97M-V's value. They share the structures and the model of the water, whose errors aren't in that spread."}, {"model": "with no outer waters", "equation": "[Sn(OH)₄(H₂O)₂] + C₂H₄O₂ ⇌ [Sn(C₂H₃O₂)(OH)₃(H₂O)₂] + H₂O", "known_error": "We found too few measured constants of this sort to check it. As a rough guide, this is the check of our binding constants. Against 553 binding constants that were measured, or follow from measured constants, ωB97M-V's values with no outer waters were 9.3 powers of ten off on average (185% of their mean size), with a mean error of +9.3.", "log₁₀ K of exchange": {"ωB97M-V": 1.9, "PBE0-D3(BJ)": 2.6, "r²SCAN-D4": 2.7, "LC-ωPBE-D3(BJ)": 2.2, "CCSD(T)": 1.8}, "agreement": "The 5 methods agree in sign, and span 0.9, or 47% of ωB97M-V's value. They share the structures and the model of the water, whose errors aren't in that spread.", "in_another_continuum": {"ωB97M-V in C-PCM": 2.1}}], "free_energy's_parts_kJ_per_mol": {"ωB97M-V energy in a vacuum": -39.7, "ωB97M-V SMD solvation": 5.7, "B3LYP-D4 nuclear motion, with spin and symmetry": 23.4, "total with no outer waters": -10.6, "ωB97M-V change to the model with outer waters": -12.1, "total with 12 outer waters": -22.8}, "species": [{"species": "[Sn(OH)₄(H₂O)₂]", "spin": "singlet", "coordination_number": 6, "shape": "distorted octahedral", "opposite_each_other": ["H₂O and OH", "H₂O and OH", "OH and OH"], "bonds_to_the_centre": [{"donor": "OH", "B3LYP-D4_lengths_Å": [2.021, 2.025, 2.031, 2.033], "ωB97M-V_bond_orders": [0.61, 0.6, 0.59, 0.59]}, {"donor": "H₂O", "B3LYP-D4_lengths_Å": [2.294, 2.31], "ωB97M-V_bond_orders": [0.26, 0.26]}], "ωB97M-V_charges_e": {"Sn": 1.96, "OH, on average": -0.58, "H₂O, on average": 0.17}, "most_positive_proton": {"on": "O", "ωB97M-V_charge_e": 0.441, "B3LYP-D4_bond_length_Å": 0.973}, "ωB97M-V_levels_eV": {"highest filled": -10.799, "lowest empty": 0.226}, "ωB97M-V_dipole_D": 6.47, "ωB97M-V_SMD_solvation_energy_kJ_per_mol": -150.7, "CCSD_T1_diagnostic": 0.0139, "B3LYP-D4_zero_point_energy_kJ_per_mol": 263.0, "symmetry_number": 2, "searched": {"relaxations by the learned potential": 264, "constitutions ranked by DFT": 7, "forms that DFT began to relax": 6}, "other_forms": [{"form": "[Sn(OH)₄(H₂O)]", "spin": "singlet", "shape": "trigonal bipyramidal", "donors": {"OH": 4, "H₂O": 1}, "free_energy_above_it_with_no_outer_waters_kJ_per_mol": {"ωB97M-V": 6.1, "PBE0-D3(BJ)": 0.9, "r²SCAN-D4": 8.9, "LC-ωPBE-D3(BJ)": 1.5}}, {"form": "[Sn(OH)₄]", "spin": "singlet", "shape": "tetrahedral", "donors": {"OH": 4}, "free_energy_above_it_with_no_outer_waters_kJ_per_mol": {"ωB97M-V": 16.1, "PBE0-D3(BJ)": 5.6, "r²SCAN-D4": 22.8, "LC-ωPBE-D3(BJ)": 7.2}}], "its_clusters_with_outer_waters": [{"hydrogen_bonds_given_to_the_outer_waters": 7, "hydrogen_bonds_taken_from_them": 8, "ωB97M-V_charge_on_them_e": -0.06, "B3LYP-D4_bonds_to_the_centre_Å": {"OH": [2.044, 2.057, 2.064, 2.069], "H₂O": [2.174, 2.203]}, "ωB97M-V_chemical_potential_less_that_with_no_outer_waters_kJ_per_mol": -13.4}, {"hydrogen_bonds_given_to_the_outer_waters": 8, "hydrogen_bonds_taken_from_them": 7, "ωB97M-V_charge_on_them_e": -0.03, "B3LYP-D4_bonds_to_the_centre_Å": {"OH": [2.028, 2.057, 2.068, 2.069], "H₂O": [2.182, 2.188]}, "ωB97M-V_chemical_potential_less_that_with_no_outer_waters_kJ_per_mol": -26.0}, {"hydrogen_bonds_given_to_the_outer_waters": 7, "hydrogen_bonds_taken_from_them": 8, "ωB97M-V_charge_on_them_e": -0.12, "B3LYP-D4_bonds_to_the_centre_Å": {"OH": [2.037, 2.054, 2.064, 2.07], "H₂O": [2.174, 2.179]}, "ωB97M-V_chemical_potential_less_that_with_no_outer_waters_kJ_per_mol": -25.1}]}, {"species": "C₂H₄O₂", "spin": "singlet", "the_ligands'_movable_protons_are_on": {"carboxyl O": 1}, "most_positive_proton": {"on": "O", "ωB97M-V_charge_e": 0.427, "B3LYP-D4_bond_length_Å": 0.976}, "ωB97M-V_most_negative_donor's_charge_e": -0.61, "ωB97M-V_levels_eV": {"highest filled": -10.77, "lowest empty": 0.988}, "ωB97M-V_dipole_D": 2.73, "ωB97M-V_SMD_solvation_energy_kJ_per_mol": -27.4, "CCSD_T1_diagnostic": 0.0145, "B3LYP-D4_zero_point_energy_kJ_per_mol": 159.4, "symmetry_number": 1, "searched": {"relaxations by the learned potential": 132, "constitutions ranked by DFT": 1, "forms that DFT began to relax": 3}, "its_clusters_with_outer_waters": [{"hydrogen_bonds_given_to_the_outer_waters": 1, "hydrogen_bonds_taken_from_them": 2, "ωB97M-V_charge_on_them_e": 0.03, "ωB97M-V_chemical_potential_less_that_with_no_outer_waters_kJ_per_mol": 9.3}, {"hydrogen_bonds_given_to_the_outer_waters": 1, "hydrogen_bonds_taken_from_them": 3, "ωB97M-V_charge_on_them_e": -0.03, "ωB97M-V_chemical_potential_less_that_with_no_outer_waters_kJ_per_mol": 13.1}, {"hydrogen_bonds_given_to_the_outer_waters": 1, "hydrogen_bonds_taken_from_them": 2, "ωB97M-V_charge_on_them_e": 0.03, "ωB97M-V_chemical_potential_less_that_with_no_outer_waters_kJ_per_mol": 9.5}]}, {"species": "[Sn(C₂H₃O₂)(OH)₃(H₂O)₂]", "spin": "singlet", "coordination_number": 6, "shape": "distorted octahedral", "opposite_each_other": ["H₂O and OH", "H₂O and OH", "OH and carboxyl O of C₂H₃O₂"], "bonds_to_the_centre": [{"donor": "carboxyl O of C₂H₃O₂", "B3LYP-D4_lengths_Å": [2.112], "ωB97M-V_bond_orders": [0.43]}, {"donor": "OH", "B3LYP-D4_lengths_Å": [2.019, 2.021, 2.021], "ωB97M-V_bond_orders": [0.62, 0.61, 0.61]}, {"donor": "H₂O", "B3LYP-D4_lengths_Å": [2.204, 2.279], "ωB97M-V_bond_orders": [0.33, 0.28]}], "ωB97M-V_charges_e": {"Sn": 1.96, "C₂H₃O₂": -0.55, "H₂O, on average": 0.14, "OH, on average": -0.57}, "most_positive_proton": {"on": "O", "ωB97M-V_charge_e": 0.443, "B3LYP-D4_bond_length_Å": 0.974}, "ωB97M-V_levels_eV": {"highest filled": -10.749, "lowest empty": 0.254}, "ωB97M-V_dipole_D": 6.07, "ωB97M-V_SMD_solvation_energy_kJ_per_mol": -141.6, "CCSD_T1_diagnostic": 0.0147, "B3LYP-D4_zero_point_energy_kJ_per_mol": 365.3, "symmetry_number": 1, "searched": {"relaxations by the learned potential": 176, "constitutions ranked by DFT": 11, "forms that DFT began to relax": 9}, "other_forms": [{"form": "[Sn(C₂H₃O₂)(OH)₃(H₂O)]", "spin": "singlet", "shape": "octahedral", "donors": {"carboxyl O of C₂H₃O₂": 2, "OH": 3, "H₂O": 1}, "free_energy_above_it_with_no_outer_waters_kJ_per_mol": {"ωB97M-V": -12.5, "PBE0-D3(BJ)": -9.8, "r²SCAN-D4": -7.7, "LC-ωPBE-D3(BJ)": -12.9}}, {"form": "[Sn(C₂H₄O₂)(OH)₄]", "spin": "singlet", "shape": "trigonal bipyramidal", "donors": {"carboxyl O of C₂H₄O₂": 1, "OH": 4}, "the_ligands'_movable_protons_are_on": {"carboxyl O": 1}, "free_energy_above_it_with_no_outer_waters_kJ_per_mol": {"ωB97M-V": 14.1, "PBE0-D3(BJ)": 9.0, "r²SCAN-D4": 17.5, "LC-ωPBE-D3(BJ)": 9.5}}], "B3LYP-D4_harmonic_wavenumbers_cm⁻¹": "41 52 63 82 110 122 144 149 164 168 176 184 189 196 209 213 216 277 315 358 462 513 534 545 549 556 616 660 672 758 841 854 881 945 1027 1047 1086 1336 1405 1412 1424 1563 1584 1625 2782 3049 3131 3172 3717 3758 3781 3784 3788 3793", "B3LYP-D4_atoms_Å": "Sn 0.000 0.000 0.000; O -1.853 -0.743 0.690; C -2.681 -0.315 1.590; C -3.927 -1.145 1.749; O -2.490 0.704 2.283; H -3.648 -2.194 1.931; H -4.495 -1.116 0.806; H -4.549 -0.769 2.570; O -0.261 1.623 1.469; O 1.868 0.749 -0.184; O -0.994 1.050 -1.412; O 0.198 -1.806 -0.881; O 0.665 -0.955 1.960; H -0.321 2.502 1.055; H -1.166 1.426 1.898; H 2.387 0.223 -0.813; H -0.374 1.591 -1.926; H 1.065 -1.884 -1.310; H 0.635 -1.928 1.936; H 1.577 -0.724 2.210", "forms_compared_with_outer_waters": {"about": "Each is from its own search, and as DFT left it. Their free energies are by ωB97M-V and the learned potential's vibrations, and are unsure by about 10 kJ/mol. ", "forms": [{"form": "[Sn(C₂H₃O₂)(OH)₃(H₂O)₂]", "spin": "singlet", "shape": "octahedral", "donors": {"carboxyl O of C₂H₃O₂": 1, "H₂O": 2, "OH": 3}, "free_energy_kJ_per_mol": 0}, {"form": "[Sn(C₂H₃O₂)(OH)₃(H₂O)]", "spin": "singlet", "shape": "octahedral", "donors": {"carboxyl O of C₂H₃O₂": 2, "OH": 3, "H₂O": 1}, "free_energy_kJ_per_mol": 10}]}, "its_clusters_with_outer_waters": [{"hydrogen_bonds_given_to_the_outer_waters": 5, "hydrogen_bonds_taken_from_them": 7, "ωB97M-V_charge_on_them_e": -0.1, "B3LYP-D4_bonds_to_the_centre_Å": {"carboxyl O of C₂H₃O₂": [2.125], "OH": [2.038, 2.038, 2.052], "H₂O": [2.151, 2.169]}, "ωB97M-V_chemical_potential_less_that_with_no_outer_waters_kJ_per_mol": -32.0}], "the_first_cluster's_B3LYP-D4_atoms_Å": "Sn 0.000 0.000 0.000; O -1.986 -0.633 0.418; C -3.050 0.072 0.604; C -4.334 -0.706 0.710; O -3.039 1.317 0.724; H -4.412 -1.093 1.740; H -4.321 -1.566 0.027; H -5.199 -0.062 0.511; O -0.505 1.893 0.888; O 1.918 0.658 -0.202; O -0.616 0.632 -1.852; O 0.316 -1.940 -0.537; O 0.288 -0.529 2.084; H -0.117 2.732 0.470; H -1.506 1.928 0.859; H 2.458 -0.027 -0.646; H -0.520 1.593 -1.945; H 1.168 -1.992 -1.023; H 0.568 -1.479 2.198; H 0.881 0.072 2.644; O 2.164 2.816 -1.922; H 1.922 2.603 -2.852; H 2.080 1.974 -1.414; O 0.885 -3.123 1.839; H 0.652 -2.895 0.902; H 0.178 -3.711 2.146; O 1.034 -0.386 -3.758; H 0.572 -1.145 -4.190; H 0.398 -0.052 -3.072; O 1.537 2.165 -4.566; H 2.324 2.225 -5.129; H 1.386 1.197 -4.433; O 2.743 2.580 1.503; H 2.527 1.865 0.850; H 2.150 3.308 1.249; O -5.319 2.797 1.246; H -5.216 3.603 0.719; H -4.518 2.262 1.041; O 1.703 1.123 3.529; H 2.127 1.723 2.857; H 2.439 0.710 4.006; O 2.726 -1.477 -1.929; H 2.223 -1.113 -2.702; H 3.421 -2.043 -2.294; O 0.634 4.011 -0.097; H 1.144 3.692 -0.892; H 0.061 4.730 -0.403; O -2.973 -0.398 -2.665; H -3.062 -0.215 -3.612; H -2.139 0.064 -2.389; O -1.609 -2.821 -2.302; H -0.923 -2.529 -1.651; H -2.182 -2.029 -2.417; O -0.342 -2.580 -4.705; H -0.795 -2.758 -3.839; H 0.229 -3.348 -4.857"}], "run_times": ["a search by a learned potential (OrbMol-v2, with a cheap continuum), with single points by B3LYP-D4 in C-PCM water in PySCF, 3 runs (3 to 15 atoms): 18 to 136 s each on 8 vCPUs (AMD EPYC).", "relaxation of the likeliest forms by B3LYP-D4 in C-PCM water, in PySCF, 2 runs (15 to 20 atoms): 237 to 479 s each on 8 vCPUs (AMD EPYC).", "a search by a learned potential (OrbMol-v2, with a cheap continuum), with single points and forces by B3LYP-D4 in C-PCM water in PySCF, 2 runs (15 to 20 atoms): 153 to 307 s each on 8 vCPUs (AMD EPYC).", "relaxation of the likeliest forms by B3LYP-D4 in C-PCM water, in PySCF, 2 runs (3 to 8 atoms): 17 to 38 s each on 4 vCPUs (AMD EPYC).", "vibrations by B3LYP-D4 in C-PCM water, in PySCF, 4 runs (3 to 12 atoms): 5 to 327 s each on 4 vCPUs (AMD EPYC).", "def2-TZVPD single points in PySCF, in four functionals in SMD water, and in ωB97M-V also in C-PCM and a vacuum, 11 runs (3 to 20 atoms): 11 to 624 s each on 4 vCPUs (AMD EPYC).", "vibrations by B3LYP-D4 in C-PCM water, in PySCF, 4 runs (15 to 20 atoms): 179 to 429 s each on 16 vCPUs (AMD EPYC, Intel Xeon).", "a search of outer waters by a learned potential (OrbMol-v2, with a cheap continuum), 8 runs (44 to 56 atoms): 541 to 1,216 s each on 32 vCPUs (AMD EPYC, Intel Xeon).", "relaxation with outer waters by B3LYP-D4 in C-PCM water, in PySCF, 8 runs (44 to 56 atoms): 288 to 1,139 s each on 16 vCPUs (AMD EPYC).", "vibrations with outer waters by B3LYP-D4 in C-PCM water, in PySCF, 11 runs (44 to 56 atoms): 1,165 to 2,860 s each on 32 vCPUs (AMD EPYC, Intel Xeon).", "def2-TZVPD single points in PySCF, in three functionals in SMD water, 4 runs (51 to 53 atoms): 943 to 1,250 s each on 16 vCPUs (AMD EPYC, Intel Xeon).", "def2-TZVPD single points in PySCF, in three functionals in SMD water, 3 runs (44 atoms): 1,020 to 1,484 s each on 8 vCPUs (AMD EPYC, Intel Xeon).", "def2-TZVPD single points in PySCF, in three functionals in SMD water (56 atoms): 799 s on 32 vCPUs (AMD EPYC)."]}